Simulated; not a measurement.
{"formula": "RhPt2Au", "space_group": "P4/mmm", "property": "band gap", "method": {"name": "HSE06, without phonons or spin–orbit coupling", "program": "dft", "known_error": "In our tests HSE06 closed several narrow gaps, of up to 0.3 eV, and an optical one of 0.75 eV. A zero can also be false where the real crystal has a lower symmetry."}, "notes": ["The remaining notes are on the crystal's structure and ground state.", "The magnetic orders were compared without spin–orbit coupling, which is strong on Rh, and can change which is lowest.", "r²SCAN can give a metal moments that are too large, or that the real one lacks, and can choose the wrong order."], "structure": {"cell": {"a": 2.787, "c": 8.013}, "sites": [["Rh", "1a", 0, 0, 0], ["Pt", "2h", 0.5, 0.5, 0.2354], ["Au", "1b", 0, 0, 0.5]], "relaxed_in": "r²SCAN", "starting_structure": "a calculated one from the Alexandria database"}, "values": {"band_gap_eV": 0.0}, "ground_state": {"method": "r²SCAN", "program": "dft", "energy_above_hull_meV_per_atom": 35, "band_gap_eV": 0.0, "band_gap_with_spin_orbit_eV": 0.0, "magnetic_order": "ferromagnetic"}, "notes_on_the_results": {"notes": ["Neither spin has a gap at the Fermi level in HSE06."]}, "run_times": {"this_property": ["HSE06 single point with band energies (4 atoms, 288 k-points, bands at 6 k-points, spin-polarised): 19 s on 16 vCPUs (Intel Xeon).", "HSE06 single point (4 atoms, 288 k-points, spin-polarised): 23 s on 16 vCPUs (Intel Xeon).", "Together these used 11 vCPU-minutes."]}}